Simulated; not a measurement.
{"material": "Cr₃Si on InAs(001)", "family": "semiconductors under one contact", "design": {"semiconductor": "InAs", "face": "(001)", "contact": "Cr3Si"}, "name": "Cr₃Si on InAs(001)", "semiconductor": "InAs", "semiconductor_face": "(001)", "contact": "Cr3Si", "contact_structure": "A15", "contact_space_group": "Pm-3n", "spin": "none, so any magnetic order is left out", "terminating_element": null, "segregated_element": null, "method": "Periodic cells of alternating semiconductor and contact, each with two interfaces and its own orientation of the contact, which takes the strain. The learned potential PET-MAD chose each cell's endings and arrangement. Our DFT code then relaxed all but the semiconductor's middle in r²SCAN (PAW, 480 eV). A barrier joins r²SCAN's Fermi level to the bulk's HSE06 band edges through the electrostatic potential in that middle, with spin–orbit coupling in the valence edge. It and the interface energy are means of the cell's two interfaces. The interface energy is against the bulk semiconductor and the strained contact, whose strain energy is the learned potential's, at the chemical potentials given, which are in the middle of any range that is left free, and against the pure element for any added atoms. That with no reservoir has each cell at the potentials that favour it least, of those that the two crystals allow. A relaxation has settled once its forces are under 0.12 eV/Å and the next step promises under 0.03 eV, or once they are under 0.35 eV/Å and two steps have gained under 0.03 eV.", "check_against_measurements": {"summary": "The calculated electron barriers were compared with 84 published values, for cleanly laid metals and a few silicides on 16 semiconductors, and their difference between two semiconductors under one contact was 0.42 eV off (root mean square), or 0.38 eV without two partly finished cases. Diamond, SiC, GaN and ZnO were then set aside, as their barriers had been 0.6 to 1.2 eV off in separate checks of changing the contact, and on the other eleven it was 0.30 eV off, against 0.58 eV for predicting none, with barriers that were 0.16 eV too low on average, and nearly 0.4 eV on ZnS, ZnTe and CdTe. The difference between two contacts on one III–V crystal was worse than predicting none, and so was that between two nitrides or other such compounds on Si or Ge. On Ge, counting a later comparison, six of the seven contacts that were calculated under 0.35 eV measure 0.49 to 0.60. The ordered alloys, InAs, GaSb, AlSb, AlP, BP, BAs, BeTe, CdSe, the polar faces of CdS, compound contacts on any of these but Si and Ge, hole barriers, interface energies and the effect of changing the face are unchecked.", "properties": {"electron barrier": {"bar": "missed, with an error in a change of 0.42 eV, against a bar of 0.40 and 1.50 for predicting no change, once two partly finished cases are counted", "least_change_taken_as_resolved": "0.45 eV"}}, "failed": {"a barrier's change between two contacts on one III–V crystal": "an error in a change of 0.22 eV, against a bar of 0.40 and 0.17 for predicting no change", "a barrier's change between two nitrides or other such compounds on Si or Ge": "an error in a change of 0.36 eV, against a bar of 0.40 and 0.26 for predicting no change"}}, "notes": ["arsenic's chemical potential is against its layers as r²SCAN relaxed them, which lie much further apart than in grey arsenic", "every interface is clean and at 0 K; the search lets the outer 3 to 4 Å of each crystal mix, which for a reactive metal can take up most or all of the contact, as that may be only 11 Å thick", "the search is short and can miss the lowest arrangement, and the barriers have no image lowering or band bending", "the k-mesh is shifted to leave out the zone's centre, so states at a band's very edge aren't sampled; a negative barrier means that the Fermi level lies in the band, and its size is rough", "VASP supplied the band edges' small steps from the k-mesh to the true extrema, and the spin–orbit shift"], "caution": "Some of these results are doubtful; see the notes after them.", "electron_barrier_eV": -0.51, "hole_barrier_eV": 0.76, "hse06_band_gap_eV": 0.25, "interface_energy_J_per_m2": 1.96, "interface_energy_with_no_reservoir_J_per_m2": 2.35, "values_are": "means over the cells", "cells_without_a_result": 0, "barrier_standard_error_eV": 0.31, "barrier_standard_error_is": "from these cells' scatter", "chemical_potentials_against_the_elements_eV": {"In": -0.39, "As": -0.39, "Cr": -0.23, "Si": -0.7}, "cells": [{"contact_face": "(100)", "contact_strains_percent": [-3.6, -3.6], "area_angstrom2": 37.3, "formula": "As18Cr38In14Si12", "electron_barrier_eV": -0.83, "hole_barrier_eV": 1.08, "interface_energy_J_per_m2": 1.86, "k_mesh": [4, 4, 1], "largest_force_eV_per_angstrom": 0.114, "relaxation_settled": true, "thickest_mixed_layer_angstrom": 0.0, "contact_atoms": 50, "contact_atoms_over_3.6_angstrom_from_the_semiconductors": 36, "structure_from_the_learned_potential": {"lattice_angstrom": [[4.319, 4.319, 0.0], [-4.319, 4.319, 0.0], [-0.004, -4.271, 37.843]], "species": ["Cr", "Cr", "Cr", "Cr", "Cr", "Cr", "Si", "Si", "Cr", "Cr", "As", "As", "In", "In", "As", "As", "In", "In", "As", "As", "In", "In", "As", "As", "In", "In", "As", "As", "In", "In", "As", "As", "In", "In", "As", "As", "In", "In", "As", "As", "As", "As", "Cr", "Cr", "Cr", "Cr", "Cr", "Cr", "Si", "Si", "Cr", "Cr", "Si", "Si", "Cr", "Cr", "Cr", "Cr", "Cr", "Cr", "Si", "Si", "Cr", "Cr", "Cr", "Cr", "Cr", "Cr", "Si", "Si", "Cr", "Cr", "Cr", "Cr", "Cr", "Cr", "Si", "Si", "Cr", "Cr", "Cr", "Cr"], "cartesian_positions_angstrom": [[0.006, 4.288, -13.438], [0.006, 8.608, -13.438], [2.165, 3.158, -12.376], [-2.154, 3.159, -12.376], [2.166, 5.414, -12.371], [-2.153, 5.414, -12.371], [0.005, 6.45, -12.247], [0.005, 2.131, -12.247], [0.005, 4.293, -11.24], [0.005, 8.612, -11.24], [2.165, 4.274, -10.159], [-2.154, 4.274, -10.159], [0.002, 4.314, -8.397], [-4.316, 4.315, -8.397], [0.001, 2.155, -6.902], [0.001, 6.474, -6.902], [-2.16, 2.16, -5.344], [2.16, 2.16, -5.344], [-2.16, 4.319, -3.818], [2.16, 4.319, -3.818], [4.319, 4.319, -2.29], [0.0, 4.319, -2.29], [0.0, 2.16, -0.764], [0.0, 6.478, -0.764], [-2.16, 2.16, 0.764], [2.16, 2.16, 0.764], [-2.16, 4.319, 2.29], [2.16, 4.319, 2.29], [4.319, 4.319, 3.818], [0.0, 4.319, 3.818], [0.0, 2.16, 5.344], [0.0, 6.478, 5.344], [2.159, 6.485, 6.856], [-2.16, 6.484, 6.834], [2.156, 4.306, 8.404], [-2.163, 4.342, 8.406], [-0.006, 0.016, 9.949], [-0.004, 4.33, 9.95], [0.903, 6.496, 11.783], [-0.901, 2.174, 11.784], [-2.158, 5.267, 12.02], [2.161, 3.402, 12.026], [-0.0, 4.337, 12.777], [0.001, 0.018, 12.775], [-1.087, 6.496, 14.148], [1.087, 2.178, 14.151], [1.086, 6.496, 14.206], [-1.083, 2.177, 14.207], [2.16, 4.376, 14.247], [-2.158, 4.298, 14.245], [0.002, 0.018, 15.235], [0.001, 4.337, 15.236], [0.007, 2.177, 16.418], [-0.004, 6.496, 16.417], [2.16, 5.417, 16.465], [-2.158, 5.412, 16.429], [2.161, 3.258, 16.429], [-2.158, 3.255, 16.464], [0.002, 4.335, 17.544], [0.002, 0.016, 17.544], [2.161, 4.334, 18.706], [-2.158, 4.339, 18.706], [1.072, 2.176, 18.701], [1.071, 6.495, 18.704], [-1.07, 6.495, 18.701], [-1.069, 2.176, 18.704], [0.002, 4.335, 19.837], [0.002, 0.016, 19.837], [0.001, 2.176, 20.977], [0.001, 6.496, 20.977], [2.16, 5.408, 20.975], [-2.159, 5.408, 20.974], [2.16, 3.263, 20.974], [-2.159, 3.263, 20.975], [0.002, 4.334, 22.101], [0.002, 0.015, 22.101], [2.162, 4.337, 23.244], [-2.157, 4.337, 23.244], [1.063, 2.177, 23.254], [1.063, 6.496, 23.254], [-1.06, 6.496, 23.255], [-1.06, 2.176, 23.255]]}, "structure_relaxed_in_r2scan": {"lattice_angstrom": [[4.319, 4.319, 0.0], [-4.319, 4.319, 0.0], [-0.001, -4.277, 37.884]], "species": ["Cr", "Cr", "Cr", "Cr", "Cr", "Cr", "Si", "Si", "Cr", "Cr", "As", "As", "In", "In", "As", "As", "In", "In", "As", "As", "In", "In", "As", "As", "In", "In", "As", "As", "In", "In", "As", "As", "In", "In", "As", "As", "In", "In", "As", "As", "As", "As", "Cr", "Cr", "Cr", "Cr", "Cr", "Cr", "Si", "Si", "Cr", "Cr", "Si", "Si", "Cr", "Cr", "Cr", "Cr", "Cr", "Cr", "Si", "Si", "Cr", "Cr", "Cr", "Cr", "Cr", "Cr", "Si", "Si", "Cr", "Cr", "Cr", "Cr", "Cr", "Cr", "Si", "Si", "Cr", "Cr", "Cr", "Cr"], "cartesian_positions_angstrom": [[0.001, 4.289, -13.445], [0.001, 8.608, -13.445], [2.16, 3.244, -12.346], [-2.159, 3.243, -12.347], [2.16, 5.332, -12.338], [-2.159, 5.33, -12.336], [0.0, 6.45, -12.258], [0.001, 2.131, -12.258], [0.001, 4.295, -11.23], [0.001, 8.614, -11.23], [2.16, 4.274, -10.105], [-2.159, 4.269, -10.105], [0.001, 4.326, -8.397], [-4.319, 4.326, -8.397], [0.0, 2.165, -6.879], [-0.0, 6.484, -6.879], [-2.16, 2.16, -5.344], [2.16, 2.16, -5.344], [-2.16, 4.319, -3.818], [2.16, 4.319, -3.818], [4.319, 4.319, -2.29], [0.0, 4.319, -2.29], [0.0, 2.16, -0.764], [0.0, 6.478, -0.764], [-2.16, 2.16, 0.764], [2.16, 2.16, 0.764], [-2.16, 4.319, 2.29], [2.16, 4.319, 2.29], [4.319, 4.319, 3.818], [0.0, 4.319, 3.818], [0.0, 2.16, 5.344], [0.0, 6.478, 5.344], [2.16, 6.48, 6.874], [-2.16, 6.481, 6.855], [2.16, 4.307, 8.402], [-2.16, 4.336, 8.401], [0.0, 0.009, 9.958], [-0.0, 4.328, 9.958], [0.904, 6.489, 11.793], [-0.905, 2.17, 11.793], [-2.16, 5.281, 11.994], [2.159, 3.38, 11.995], [-0.0, 4.331, 12.717], [0.0, 0.012, 12.717], [-1.058, 6.49, 14.112], [1.058, 2.171, 14.112], [1.054, 6.49, 14.178], [-1.054, 2.171, 14.178], [2.159, 4.375, 14.205], [-2.16, 4.286, 14.205], [-0.0, 0.012, 15.188], [-0.0, 4.331, 15.188], [0.002, 2.171, 16.416], [-0.002, 6.49, 16.416], [2.159, 5.401, 16.447], [-2.16, 5.4, 16.404], [2.159, 3.261, 16.403], [-2.16, 3.261, 16.447], [-0.0, 4.331, 17.536], [-0.0, 0.012, 17.536], [2.159, 4.328, 18.704], [-2.16, 4.334, 18.704], [1.067, 2.171, 18.696], [1.066, 6.49, 18.705], [-1.067, 6.49, 18.696], [-1.066, 2.171, 18.705], [-0.0, 4.331, 19.848], [-0.0, 0.012, 19.848], [-0.0, 2.172, 20.992], [0.0, 6.49, 20.992], [2.159, 5.4, 20.988], [-2.16, 5.4, 20.988], [2.159, 3.262, 20.987], [-2.16, 3.262, 20.987], [-0.0, 4.331, 22.126], [-0.0, 0.012, 22.126], [2.159, 4.333, 23.262], [-2.16, 4.33, 23.262], [1.056, 2.172, 23.292], [1.054, 6.49, 23.295], [-1.057, 6.49, 23.292], [-1.055, 2.172, 23.295]]}}, {"contact_face": "(100)", "contact_strains_percent": [-3.6, -3.6], "area_angstrom2": 93.3, "formula": "As42Cr95In35Si30", "electron_barrier_eV": -0.2, "hole_barrier_eV": 0.45, "interface_energy_J_per_m2": 2.06, "rough_electron_barriers_at_the_semiconductors_upper_and_lower_faces_from_the_field_in_its_middle_eV": [-0.12, -0.28], "k_mesh": [4, 4, 1], "largest_force_eV_per_angstrom": 0.1, "relaxation_settled": true, "thickest_mixed_layer_angstrom": 0.0, "contact_atoms": 125, "contact_atoms_over_3.6_angstrom_from_the_semiconductors": 86, "structure_from_the_learned_potential": {"lattice_angstrom": [[4.319, 8.638, 0.0], [-8.638, 4.319, 0.0], [-3.691, 1.624, 37.675]], "species": ["Cr", "Cr", "Cr", "Cr", "Cr", "Cr", "Cr", "Cr", "Cr", "Cr", "Cr", "Si", "Cr", "Cr", "Cr", "Cr", "Si", "Si", "Si", "Si", "Cr", "Cr", "Cr", "Cr", "Cr", "As", "Cr", "As", "As", "As", "As", "As", "In", "In", "In", "In", "In", "As", "As", "As", "As", "As", "In", "In", "In", "In", "In", "As", "As", "As", "As", "As", "In", "In", "In", "In", "In", "As", "As", "As", "As", "As", "In", "In", "In", "In", "In", "As", "As", "As", "As", "As", "In", "In", "In", "In", "In", "As", "As", "As", "As", "As", "In", "In", "In", "In", "In", "As", "As", "As", "As", "As", "In", "In", "In", "In", "In", "As", "As", "As", "As", "As", "As", "Cr", "Cr", "Cr", "Cr", "Si", "Si", "Si", "Si", "Cr", "Si", "Cr", "Cr", "Cr", "Cr", "Cr", "Cr", "Cr", "Cr", "Cr", "Cr", "Cr", "Cr", "Cr", "Cr", "Si", "Si", "Si", "Si", "Si", "Cr", "Cr", "Cr", "Cr", "Cr", "Cr", "Cr", "Cr", "Cr", "Cr", "Cr", "Cr", "Cr", "Cr", "Cr", "Si", "Si", "Si", "Si", "Si", "Cr", "Cr", "Cr", "Cr", "Cr", "Cr", "Cr", "Cr", "Cr", "Cr", "Cr", "Cr", "Cr", "Cr", "Cr", "Si", "Si", "Si", "Si", "Si", "Cr", "Cr", "Cr", "Cr", "Cr", "Cr", "Cr", "Cr", "Cr", "Cr", "Cr", "Cr", "Cr", "Cr", "Cr", "Si", "Si", "Si", "Si", "Si", "Cr", "Cr", "Cr", "Cr", "Cr", "Cr", "Cr", "Cr", "Cr", "Cr"], "cartesian_positions_angstrom": [[-2.46, 7.683, -13.538], [0.128, 4.232, -13.531], [0.986, 10.285, -13.524], [-5.898, 5.084, -13.528], [-5.046, 11.131, -13.501], [-3.492, 5.495, -12.615], [1.165, 6.427, -12.518], [-0.086, 8.082, -12.49], [-2.644, 11.555, -12.468], [-1.392, 9.891, -12.473], [-2.233, 3.824, -12.481], [-7.191, 6.802, -12.473], [-8.294, 4.693, -12.437], [-0.933, 2.058, -12.412], [-4.838, 7.242, -12.402], [-6.119, 8.953, -12.386], [2.286, 8.552, -12.364], [-1.153, 5.945, -12.369], [-4.623, 3.407, -12.355], [-3.748, 9.394, -12.328], [0.936, 10.264, -11.36], [-5.027, 11.162, -11.332], [-2.45, 7.703, -11.234], [0.217, 4.129, -11.133], [-5.851, 5.165, -11.092], [-3.603, 5.877, -10.327], [0.428, 1.984, -10.299], [-0.76, 8.977, -10.257], [1.737, 5.89, -10.25], [-7.615, 3.814, -10.194], [-1.835, 3.029, -10.173], [-6.093, 7.5, -10.166], [-3.855, 8.537, -8.71], [-4.901, 4.38, -8.431], [-0.075, 4.434, -8.403], [3.601, 8.544, -8.129], [0.783, 8.724, -8.13], [-0.01, 10.902, -6.88], [-4.326, 6.52, -6.883], [-4.308, 10.639, -6.916], [0.066, 2.182, -6.978], [-0.028, 6.541, -6.853], [2.16, 6.478, -5.344], [-2.16, 2.16, -5.344], [-2.16, 6.478, -5.344], [-2.16, 10.797, -5.344], [-6.478, 6.478, -5.344], [2.16, 8.638, -3.818], [-2.16, 4.319, -3.818], [-2.16, 8.638, -3.818], [-6.478, 4.319, -3.818], [2.16, 4.319, -3.818], [-4.319, 8.638, -2.29], [0.0, 0.0, -2.29], [0.0, 4.319, -2.29], [0.0, 8.638, -2.29], [-4.319, 4.319, -2.29], [-4.319, 10.797, -0.764], [0.0, 2.16, -0.764], [0.0, 6.478, -0.764], [-4.319, 2.16, -0.764], [-4.319, 6.478, -0.764], [-2.16, 6.478, 0.764], [-2.16, 10.797, 0.764], [-6.478, 6.478, 0.764], [2.16, 6.478, 0.764], [-2.16, 2.16, 0.764], [-2.16, 8.638, 2.29], [-6.478, 4.319, 2.29], [2.16, 4.319, 2.29], [2.16, 8.638, 2.29], [-2.16, 4.319, 2.29], [0.0, 4.319, 3.818], [0.0, 8.638, 3.818], [-4.319, 4.319, 3.818], [-4.319, 8.638, 3.818], [4.319, 8.638, 3.818], [0.0, 6.478, 5.344], [-4.319, 2.16, 5.344], [-4.319, 6.478, 5.344], [-4.319, 10.797, 5.344], [0.0, 2.16, 5.344], [-6.491, 6.492, 6.87], [2.107, 6.448, 6.859], [-2.168, 2.279, 6.878], [-2.148, 6.447, 6.853], [-2.102, 10.736, 6.872], [2.181, 8.672, 8.336], [-2.104, 4.386, 8.473], [-6.378, 4.314, 8.39], [-2.156, 8.578, 8.43], [2.003, 4.302, 8.442], [-4.278, 12.119, 9.582], [-4.419, 9.274, 9.731], [0.069, 8.582, 9.912], [-4.29, 4.964, 9.959], [-0.022, 3.943, 10.301], [-1.159, 6.277, 11.706], [-8.285, 5.022, 11.709], [-1.326, 10.262, 11.722], [-4.767, 7.584, 11.762], [-2.725, 3.589, 11.795], [1.573, 6.713, 11.793], [-3.484, 5.775, 12.623], [-0.114, 8.407, 12.691], [-0.908, 2.411, 12.693], [-2.7, 11.897, 12.784], [-5.262, 4.554, 13.819], [1.636, 9.74, 13.831], [-4.454, 10.599, 13.824], [0.775, 3.716, 13.81], [-1.397, 4.774, 13.845], [-1.864, 7.172, 13.909], [0.296, 6.066, 13.899], [-2.315, 9.522, 13.925], [-7.393, 5.67, 13.915], [3.778, 8.655, 13.932], [-5.731, 6.911, 13.937], [-0.508, 10.822, 13.964], [-3.962, 8.252, 13.989], [2.086, 7.412, 13.993], [-3.164, 3.432, 14.078], [-6.154, 9.31, 14.892], [-0.102, 8.449, 14.988], [-2.694, 11.899, 14.986], [-3.562, 5.837, 14.99], [-0.955, 2.405, 14.992], [-2.249, 4.134, 16.185], [-4.86, 7.584, 16.167], [1.195, 6.708, 16.158], [-1.398, 10.171, 16.173], [-8.302, 4.992, 16.156], [-3.327, 1.946, 16.189], [-5.921, 5.407, 16.151], [0.121, 4.543, 16.132], [-2.475, 8.01, 16.181], [-5.052, 11.461, 16.165], [2.268, 8.892, 16.173], [-4.65, 3.706, 16.182], [-7.24, 7.16, 16.141], [-1.189, 6.292, 16.152], [-3.781, 9.761, 16.163], [-0.962, 2.393, 17.3], [-3.558, 5.854, 17.295], [-6.148, 9.312, 17.244], [-0.1, 8.44, 17.298], [-2.694, 11.901, 17.311], [1.627, 9.739, 18.448], [-5.284, 4.56, 18.437], [0.769, 3.7, 18.414], [-1.827, 7.148, 18.435], [-4.428, 10.6, 18.43], [-0.54, 10.814, 18.444], [-7.449, 5.636, 18.43], [-1.4, 4.77, 18.438], [-3.994, 8.226, 18.431], [2.051, 7.36, 18.433], [-3.12, 3.48, 18.444], [-5.712, 6.938, 18.428], [0.337, 6.073, 18.43], [-2.257, 9.528, 18.441], [3.792, 8.664, 18.436], [-0.963, 2.402, 19.567], [-3.555, 5.852, 19.569], [-6.151, 9.309, 19.566], [-0.102, 8.442, 19.578], [-2.695, 11.898, 19.571], [-2.26, 4.126, 20.71], [-4.851, 7.58, 20.693], [1.194, 6.716, 20.714], [-1.396, 10.172, 20.714], [-8.31, 4.992, 20.703], [-3.336, 1.961, 20.716], [-5.927, 5.416, 20.702], [0.118, 4.554, 20.698], [-2.473, 8.006, 20.708], [-5.066, 11.464, 20.706], [2.269, 8.881, 20.715], [-4.64, 3.698, 20.71], [-7.232, 7.154, 20.694], [-1.185, 6.29, 20.711], [-3.778, 9.746, 20.702], [-0.968, 2.396, 21.851], [-3.554, 5.853, 21.852], [-6.145, 9.31, 21.835], [-0.102, 8.444, 21.838], [-2.694, 11.9, 21.827], [1.625, 9.74, 22.991], [-5.284, 4.556, 22.978], [0.753, 3.705, 22.947], [-1.825, 7.146, 22.989], [-4.422, 10.608, 22.971], [-0.548, 10.809, 23.001], [-7.456, 5.625, 22.963], [-1.399, 4.774, 22.975], [-4.007, 8.22, 22.966], [2.042, 7.357, 22.999], [-3.121, 3.482, 22.981], [-5.699, 6.947, 22.955], [0.342, 6.081, 23.012], [-2.25, 9.535, 22.982], [3.8, 8.671, 22.99]]}, "structure_relaxed_in_r2scan": {"lattice_angstrom": [[4.319, 8.638, 0.0], [-8.638, 4.319, 0.0], [-3.907, 1.668, 37.709]], "species": ["Cr", "Cr", "Cr", "Cr", "Cr", "Cr", "Cr", "Cr", "Cr", "Cr", "Cr", "Si", "Cr", "Cr", "Cr", "Cr", "Si", "Si", "Si", "Si", "Cr", "Cr", "Cr", "Cr", "Cr", "As", "Cr", "As", "As", "As", "As", "As", "In", "In", "In", "In", "In", "As", "As", "As", "As", "As", "In", "In", "In", "In", "In", "As", "As", "As", "As", "As", "In", "In", "In", "In", "In", "As", "As", "As", "As", "As", "In", "In", "In", "In", "In", "As", "As", "As", "As", "As", "In", "In", "In", "In", "In", "As", "As", "As", "As", "As", "In", "In", "In", "In", "In", "As", "As", "As", "As", "As", "In", "In", "In", "In", "In", "As", "As", "As", "As", "As", "As", "Cr", "Cr", "Cr", "Cr", "Si", "Si", "Si", "Si", "Cr", "Si", "Cr", "Cr", "Cr", "Cr", "Cr", "Cr", "Cr", "Cr", "Cr", "Cr", "Cr", "Cr", "Cr", "Cr", "Si", "Si", "Si", "Si", "Si", "Cr", "Cr", "Cr", "Cr", "Cr", "Cr", "Cr", "Cr", "Cr", "Cr", "Cr", "Cr", "Cr", "Cr", "Cr", "Si", "Si", "Si", "Si", "Si", "Cr", "Cr", "Cr", "Cr", "Cr", "Cr", "Cr", "Cr", "Cr", "Cr", "Cr", "Cr", "Cr", "Cr", "Cr", "Si", "Si", "Si", "Si", "Si", "Cr", "Cr", "Cr", "Cr", "Cr", "Cr", "Cr", "Cr", "Cr", "Cr", "Cr", "Cr", "Cr", "Cr", "Cr", "Si", "Si", "Si", "Si", "Si", "Cr", "Cr", "Cr", "Cr", "Cr", "Cr", "Cr", "Cr", "Cr", "Cr"], "cartesian_positions_angstrom": [[-2.267, 7.647, -13.494], [0.319, 4.22, -13.504], [1.195, 10.242, -13.515], [-5.692, 5.038, -13.517], [-4.842, 11.091, -13.483], [-3.292, 5.448, -12.558], [1.351, 6.401, -12.496], [0.13, 8.068, -12.441], [-2.401, 11.505, -12.482], [-1.218, 9.86, -12.436], [-2.029, 3.796, -12.479], [-7.015, 6.772, -12.473], [-8.062, 4.617, -12.394], [-0.735, 2.029, -12.412], [-4.656, 7.205, -12.329], [-5.929, 8.927, -12.289], [2.502, 8.504, -12.371], [-0.966, 5.938, -12.292], [-4.385, 3.341, -12.325], [-3.584, 9.376, -12.276], [1.19, 10.195, -11.322], [-4.808, 11.163, -11.244], [-2.318, 7.705, -11.217], [0.397, 4.123, -11.174], [-5.666, 5.137, -11.189], [-3.393, 5.821, -10.268], [0.399, 1.545, -10.461], [-0.605, 8.954, -10.244], [1.875, 5.92, -10.217], [-7.182, 3.603, -10.138], [-1.604, 3.063, -10.189], [-6.14, 7.389, -10.145], [-3.895, 8.607, -8.796], [-4.684, 4.387, -8.361], [0.034, 4.459, -8.408], [3.671, 8.541, -8.283], [0.878, 8.691, -8.097], [-0.006, 10.867, -6.872], [-4.326, 6.584, -6.879], [-4.301, 10.661, -6.932], [0.044, 2.192, -6.962], [-0.024, 6.54, -6.841], [2.16, 6.478, -5.344], [-2.16, 2.16, -5.344], [-2.16, 6.478, -5.344], [-2.16, 10.797, -5.344], [-6.478, 6.478, -5.344], [2.16, 8.638, -3.818], [-2.16, 4.319, -3.818], [-2.16, 8.638, -3.818], [-6.478, 4.319, -3.818], [2.16, 4.319, -3.818], [-4.319, 8.638, -2.29], [0.0, 0.0, -2.29], [0.0, 4.319, -2.29], [0.0, 8.638, -2.29], [-4.319, 4.319, -2.29], [-4.319, 10.797, -0.764], [0.0, 2.16, -0.764], [0.0, 6.478, -0.764], [-4.319, 2.16, -0.764], [-4.319, 6.478, -0.764], [-2.16, 6.478, 0.764], [-2.16, 10.797, 0.764], [-6.478, 6.478, 0.764], [2.16, 6.478, 0.764], [-2.16, 2.16, 0.764], [-2.16, 8.638, 2.29], [-6.478, 4.319, 2.29], [2.16, 4.319, 2.29], [2.16, 8.638, 2.29], [-2.16, 4.319, 2.29], [0.0, 4.319, 3.818], [0.0, 8.638, 3.818], [-4.319, 4.319, 3.818], [-4.319, 8.638, 3.818], [4.319, 8.638, 3.818], [0.0, 6.478, 5.344], [-4.319, 2.16, 5.344], [-4.319, 6.478, 5.344], [-4.319, 10.797, 5.344], [0.0, 2.16, 5.344], [-6.491, 6.485, 6.887], [2.105, 6.452, 6.888], [-2.169, 2.235, 6.881], [-2.142, 6.448, 6.856], [-2.103, 10.772, 6.883], [2.209, 8.668, 8.384], [-2.131, 4.364, 8.448], [-6.389, 4.321, 8.42], [-2.127, 8.585, 8.419], [1.988, 4.293, 8.462], [-4.258, 12.053, 9.667], [-4.39, 9.219, 9.728], [0.08, 8.638, 9.943], [-4.292, 4.961, 9.981], [-0.085, 3.955, 10.272], [-1.032, 6.206, 11.71], [-8.254, 5.098, 11.716], [-1.386, 10.278, 11.712], [-4.743, 7.557, 11.773], [-2.807, 3.502, 11.797], [1.611, 6.932, 11.793], [-3.471, 5.775, 12.689], [-0.186, 8.432, 12.738], [-0.908, 2.441, 12.73], [-2.732, 11.924, 12.788], [-5.275, 4.565, 13.81], [1.611, 9.734, 13.782], [-4.47, 10.614, 13.862], [0.78, 3.744, 13.809], [-1.414, 4.763, 13.823], [-1.869, 7.153, 13.895], [0.296, 6.074, 13.915], [-2.349, 9.503, 13.898], [-7.411, 5.698, 13.951], [3.759, 8.657, 13.877], [-5.731, 6.923, 13.909], [-0.535, 10.839, 13.933], [-3.968, 8.265, 14.01], [2.059, 7.403, 14.038], [-3.185, 3.414, 14.094], [-6.169, 9.326, 14.945], [-0.122, 8.458, 15.005], [-2.704, 11.913, 14.997], [-3.578, 5.841, 15.008], [-0.978, 2.404, 14.998], [-2.269, 4.144, 16.192], [-4.882, 7.586, 16.179], [1.174, 6.715, 16.191], [-1.42, 10.177, 16.159], [-8.322, 4.993, 16.153], [-3.349, 1.955, 16.202], [-5.943, 5.418, 16.165], [0.088, 4.558, 16.144], [-2.497, 8.017, 16.194], [-5.072, 11.477, 16.197], [2.249, 8.899, 16.176], [-4.662, 3.709, 16.202], [-7.257, 7.157, 16.171], [-1.201, 6.296, 16.161], [-3.792, 9.764, 16.204], [-0.979, 2.401, 17.32], [-3.577, 5.866, 17.325], [-6.164, 9.314, 17.264], [-0.123, 8.45, 17.324], [-2.711, 11.905, 17.328], [1.609, 9.744, 18.476], [-5.303, 4.569, 18.467], [0.752, 3.707, 18.448], [-1.845, 7.154, 18.468], [-4.446, 10.603, 18.474], [-0.557, 10.822, 18.462], [-7.462, 5.645, 18.459], [-1.411, 4.783, 18.464], [-4.006, 8.236, 18.462], [2.043, 7.372, 18.459], [-3.143, 3.48, 18.462], [-5.736, 6.943, 18.461], [0.313, 6.073, 18.461], [-2.277, 9.53, 18.47], [3.772, 8.667, 18.456], [-0.977, 2.409, 19.592], [-3.571, 5.86, 19.604], [-6.172, 9.316, 19.612], [-0.118, 8.446, 19.607], [-2.711, 11.905, 19.6], [-2.279, 4.132, 20.741], [-4.866, 7.588, 20.736], [1.175, 6.722, 20.756], [-1.407, 10.176, 20.742], [-8.329, 4.996, 20.734], [-3.356, 1.974, 20.751], [-5.947, 5.428, 20.742], [0.091, 4.566, 20.743], [-2.494, 8.018, 20.76], [-5.087, 11.473, 20.741], [2.256, 8.88, 20.749], [-4.652, 3.698, 20.744], [-7.244, 7.156, 20.742], [-1.196, 6.292, 20.757], [-3.785, 9.748, 20.749], [-0.988, 2.405, 21.882], [-3.568, 5.857, 21.892], [-6.166, 9.318, 21.877], [-0.119, 8.446, 21.887], [-2.705, 11.904, 21.866], [1.607, 9.739, 23.035], [-5.301, 4.564, 23.026], [0.734, 3.713, 23.022], [-1.837, 7.15, 23.062], [-4.44, 10.61, 23.035], [-0.558, 10.817, 23.04], [-7.471, 5.639, 23.001], [-1.414, 4.784, 23.029], [-4.025, 8.229, 23.023], [2.035, 7.361, 23.038], [-3.143, 3.478, 23.022], [-5.722, 6.959, 23.004], [0.321, 6.076, 23.084], [-2.269, 9.534, 23.016], [3.783, 8.669, 23.018]]}}], "notes_on_the_results": {"notes": ["in cells 1 and 2 the two interfaces together are rich in the semiconductor's anions, as the search could choose among a face's endings and add atoms; a real contact with fewer to draw on could have another barrier", "at electron barriers under 0.11 eV the Fermi level is inside r²SCAN's own conduction band, whose electrons may hold the barrier up", "the search could add or remove atoms at the chemical potentials given, as if from a reservoir, and the interface energy includes what that gained; had the two crystals been their only source, with pure elements left over, the same cells would give 2.35 J/m², or less if those elements reacted in turn"]}, "run_times": ["structure search with the learned potential PET-MAD, 2 runs (82 to 202 atoms): 707 to 1,066 s each on 16 vCPUs (AMD EPYC, Intel Xeon).", "r²SCAN relaxation in our DFT code, 2 runs (82 to 202 atoms): 192 to 1,372 s each on 16 vCPUs (Intel Xeon).", "r²SCAN single point in our DFT code (82 atoms): 284 s on 16 vCPUs (Intel Xeon).", "r²SCAN single point in our DFT code (202 atoms): 972 s on 60 vCPUs (Intel Xeon)."]}